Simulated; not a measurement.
{"defect": "a dangling bond on As, backed by three Ga", "passivant": "F", "place": "0.9 Å into the GaAs from interface 1, the upper (110) face of GaAs under HfO₂", "stack": "HfO₂ on GaAs(110)", "series": ["one dangling bond's passivants (at H101, a dangling bond on As, backed by three Ga) in a stack of HfO₂ on GaAs(110), by the passivant", "F on the dangling bonds in a stack of HfO₂ on GaAs(110)"], "model": "The clean cell has 217 atoms and is 11.3 × 12.0 Å in the plane. It repeats 16 Å of GaAs and 11 Å of amorphous HfO₂, with no vacuum. The cell is a periodic stack of 16 Å of GaAs(110), at its own r²SCAN lattice in the plane, and 11 Å of amorphous HfO₂, of about 9.7 g/cm³. The channel's two faces have 10 As–Hf, 10 Ga–O, 2 Ga–H and 2 As–H bonds. The film has just enough oxygen to close every shell. The learned potentials NEP89 and PET-MAD melted the film and cooled it over about 160 ps, with restraints that kept the faces' chosen bonds, the layers and a small dipole, and kept it from crystallising. It was chosen from several such quenches for a clean gap and a weak field in the channel, in r²SCAN. r²SCAN made and undid 12 defects in it, to let it settle, and relaxed its atoms and its period. A real interface has many local structures, and this is only one model. Its faces' As was allowed to bond to the film's metal but not to O, which sets a large dipole. One As atom there is threefold. In HSE06 the film's bands, and probably its defects' levels with them, lie 1.1 eV lower against the channel than on a cation-terminated (001) face, and the barrier for electrons is 1.0 eV in place of 2.1.", "method": "Plane-wave PAW DFT in our DFT code, with waves that fade out about a cutoff of 510 eV and end at 561, the one k-point (¼, ¼, ¼) and 0.01 eV of Gaussian smearing. The meta-GGA r²SCAN and the screened hybrid HSE06 each relaxed all the atoms, at a fixed lattice. The learned potential PET-MAD, which knows no charge, relaxed 10 starts of the bare defect and 42 with the passivant, and proposed their forms. Rough neutral single points, and then the relaxed states' orbitals, suggested which charges could be stable with the Fermi level between about -1.6 and 2.1 eV on HSE06's scale below. No charge past ±4 was tried, nor past ±2 in a cell that differs from the clean one only by an O atom or an added H. r²SCAN relaxed the likeliest forms, and any that were built by rule, with the charge +1, 0 or −1 when bare and 0, −1 or −2 with the passivant. In each charge that the passivated one held, it also relaxed any new form among the lowest two that another learned potential found from those forms and 32 or more distortions. For the passivated defect that search had two rounds, whose starts and forms are counted together, repeats included. The second had more and other distortions, and handed up to twice as many forms to r²SCAN. HSE06 relaxed the lowest of them, and further starts. Each charge's lowest state was then solved again with a free spin and a search for lower electronic states. A charge counts only if it stays at the defect, and its periodic images are removed by this study's own solution of Komsa and Pasquarello's model for layered dielectrics. The single points are only of the charges that HSE06 holds. So small a cell can't show a shallow level. A layer's band edges are calculated apart, in the same functional on a k-mesh, and lined up by the potential at its inner atoms. They are the bulk material's, and lack a thin layer's confinement, though a monolayer's are those of the lone sheet. A crystal's have r²SCAN's shift from spin–orbit coupling, which nothing else has, and a glass's lie in the tails of its bands. No energy has vibrations or temperature.", "known_errors": "Against 10 measured activation energies of H₂'s reaction with dangling bonds and of the H's loss, with zero-point terms, HSE06 was 0.35 eV off on average (16% of their size). That missed our marks, but beat predicting no change between like cases. The others' mean misses were: HISS 0.36 eV (17%), r²SCAN 0.39 eV (18%). At the Si and Ge of a channel, its barriers counted from H₂ in the gas were on average 0.33 eV too low (21%), and its energies to free an H atom 0.48 eV too high (18%). Some of the measured barriers count from H₂ dissolved in the oxide, which could move that first error by 0.1 eV (6%) either way. Those are all in Si, SiGe, SiC or SiO₂, and no other material's, passivant's or step's energy was checked. r²SCAN's anharmonic X–H stretches were on average 2.6% from 12 measured ones, some of them on free surfaces. That failed our check, as it did no better between like cases than predicting no change. Against 10 measured levels of dangling bonds at Si and SiC under SiO₂, HSE06 was 0.58 eV off on average (28% of the gap). That failed our check, as it did no better between like cases than predicting no change. On Si its +1/0 levels were on average 0.31 eV too low (28%), and its 0/−1 levels 0.13 eV too high (12%). On SiC those of a C adatom over a second-layer C, which may not be the measured centre, were 2.01 eV too high (62%). Against 46 measured levels of main-group defects in bulk crystals, placed in the middle of such stacks' channels, HSE06 gave a value for 43, and was 0.13 eV off on average (7% of the gap). That missed our marks, but beat predicting no change between like cases. Against 24 measured levels of transition metals placed likewise, HSE06 was 0.18 eV off on average (13% of the gap). That passed our check. Against 9 measured levels in insulators, which are less surely assigned, HSE06 gave a value for 7, and was 0.54 eV off on average (8% of the insulator's calculated gap), mostly too low. That missed our marks, but beat predicting no change between like cases. Against 36 measured valence offsets at insulators, HSE06 was 0.73 eV off on average (36% of their size), mostly too low. That missed our marks, but beat predicting no change between like cases. HSE06's isotropic hyperfine couplings were a median of 22% from 9 measured ones. That missed our marks, but beat predicting no change between like cases. This stack's HSE06 barrier for holes from GaAs into amorphous HfO₂, as a mean over its interfaces, is 0.92 eV (38%) over the median of 3 laboratories' measurements, which span 0.8 eV. This stack's HSE06 barrier for electrons from the valence edge of GaAs into amorphous HfO₂, as a mean over its interfaces, is 1.04 eV (32%) under one laboratory's measurement. A 4×4 k-mesh moved r²SCAN's formation energies of seven defects by up to 0.03 eV (about 1%) in a stack on Si that is 12 Å wide, and a Si vacancy's by 0.18 eV (about 5%) in one of 11 Å. The search for forms had one round unless the method says two, and it can miss a lower one, above all in a glass. After one round, a harder search put some charge over 0.1 eV lower in r²SCAN in 18 of 70 random defects, by 0.55 eV on average (19% of those formation energies) and up to 1.3. After two, a third round did so in 8 of 50 others, by 0.47 eV on average (23% of those formation energies) and up to 1.0. A state with fewer than two unpaired electrons had our DFT code's light search for lower electronic states, and its standard one lowered none of 180 such states. In 139 defects, VASP's r²SCAN levels on the same structures differed by 0.02 eV on average (0.8% of the first layer's HSE06 gap). In 73 cases drawn at random, a wider search from another seed found a passivated form over 0.1 eV lower in r²SCAN for 21, by up to 3.44 eV (74% of its binding energy). In 69 cases, VASP's r²SCAN binding energy on the same structures differed by 0.03 eV on average (0.5%).", "notes": ["The stack was built round an H atom at this site, so a larger passivant may have less room than one that was there as the insulator grew.", "In each charge the search preferred forms in which the passivant stays as a cap on that atom. One with other bonds can be lower.", "In HSE06 the passivant isn't only a cap, as it also bonds to other atoms: in charge 0, Hf131. Such a charge's energies aren't those of one bond.", "In HSE06's charge −1 the passivant has left the defect's own atoms, and bonds to Ga85 and Hf131.", "In HSE06's charge −2 the passivant has left the defect's own atoms, and bonds to Hf172 and Hf182.", "The lone interstitial: In HSE06's charge +1 it brings the new bonds Ga46–F218 and As57–F218. In HSE06's charge −1 it brings the new bond Ga67–F218.", "Where a charge has rebonded, that goes into its binding and reaction energies too.", "Bare: None of the other charges that were tried gave HSE06 a deep level in that range. This cell can't show a shallow level.", "With the passivant: In HSE06's charge −1 and −2 every held start rebonded, so that the defect left the site at which it was made, or spread into the glass. A level to a charge that stayed includes that rearrangement, which needn't be undone when the carrier returns.", "With the passivant: At a level outside the gap of GaAs, one of the two charges would in time give its carrier to those bands. It stays at the defect here, since this thin cell's gap is wider or its own atoms hold it."], "conventions": "Edges, levels and orbitals count from each functional's own valence edge of GaAs, where that layer comes nearest to the bare defect, though a lone interstitial inside that layer counts from the edge at its own place. A built-in field makes that edge vary with depth, which moves any energy that changes the charge. A binding energy is what it takes to remove the passivant, and a reaction energy is negative where passivation gives energy off. An energy at an edge or at mid-gap has the Fermi level there in GaAs, and each defect in its lowest held charge. Atoms keep their numbers in the clean stack, added ones follow those, and z runs across the layers. Each near atom is at its periodic image nearest the defect, so a bond may cross the cell's edge. An IAO charge is an atom's charge in our DFT code's intrinsic atomic orbitals.", "band_edges_eV": {"HSE06": {"GaAs": {"valence": 0.0, "conduction": 1.25}, "amorphous HfO₂": {"valence": -3.48, "conduction": 2.07}}, "HISS": {"GaAs": {"valence": 0.0, "conduction": 1.62}, "amorphous HfO₂": {"valence": -3.94, "conduction": 2.42}}, "TASK": {"GaAs": {"valence": 0.0, "conduction": 1.56}, "amorphous HfO₂": {"valence": -3.13, "conduction": 2.19}}, "r²SCAN": {"GaAs": {"valence": 0.0, "conduction": 0.85}, "amorphous HfO₂": {"valence": -2.94, "conduction": 1.51}}, "G₀W₀ from HSE06, in the bulk crystal, on HSE06's scale, with no like correction to the defect's levels": {"known_error": "G₀W₀'s edges aren't shown to be better than the hybrids'. It has no vertex terms or vibrations, its gap of Si is 1.41 eV, or 26% over the 1.12 measured at room temperature, and a start from r²SCAN made seven crystals' gaps 6 to 15% narrower.", "GaAs": {"valence": -0.58, "conduction": 0.91}}}, "binding_energy_eV": {"against a free F atom": {"with both in charge −1": {"HSE06": 3.87, "HISS": 3.93}, "at the valence edge": {"HSE06": 4.07, "HISS": 4.0, "r²SCAN": 4.66}, "at mid-gap": {"HSE06": 4.69, "HISS": 4.81, "r²SCAN": 5.09}, "at the conduction edge": {"HSE06": 5.32, "HISS": 5.62, "r²SCAN": 5.52}}, "against interstitial F, as found at one place 6.7 Å into the GaAs": {"at the valence edge, where HSE06 gives that the charge +1": {"HSE06": 1.6, "r²SCAN": 2.0}, "at mid-gap, where HSE06 gives that the charge −1": {"HSE06": 1.97, "r²SCAN": 2.0}, "at the conduction edge, where HSE06 gives that the charge −1": {"HSE06": 1.97, "r²SCAN": 2.0}}}, "reaction_energy_at_mid-gap_eV": {"exchanging atoms with F₂ molecules": {"HSE06": -3.92, "HISS": -4.16, "r²SCAN": -4.23}, "from HF, giving off 1/2 H₂": {"HSE06": -1.01, "HISS": -1.12, "r²SCAN": -1.42}}, "effect on the gap of GaAs": {"bare, it has the charge −1 across the gap, as a fixed charge or an ionised acceptor; with the passivant, it has the charge −2 across the gap, as a fixed charge or an ionised acceptor": ["HSE06", "HISS", "TASK", "r²SCAN"]}, "lowest_held_charges_as_the_Fermi_level_rises_through_that_gap": {"bare": {"HSE06": ["−1"], "HISS": ["−1"], "TASK": ["−1"], "r²SCAN": ["−1"]}, "passivated": {"HSE06": ["−2"], "HISS": ["−2"], "TASK": ["−2"], "r²SCAN": ["−2"]}}, "charge_transition_levels_eV": {"bare": "No deep level was found.", "passivated": {"0/−1": {"HSE06": -0.4, "HISS": -0.22, "TASK": -0.73}, "−1/−2": {"HSE06": -0.21, "HISS": -0.06, "TASK": -0.37}}}, "agreement_of_the_functionals": {"spread_of_the_binding_energy_at_mid-gap": "0.40 eV, or 9% of HSE06's binding energy", "all_give_the_reaction_with_the_elements_one_sign": true}, "bare_at_mid-gap_in_HSE06": [{"charge": "−1", "net_spin_moment_mu_B": 0, "atoms": [{"atom": "As93", "bonds_angstrom": {"Ga88": 2.409, "Ga82": 2.473, "Ga85": 2.475, "Hf131": 2.849}, "bond_angles_degrees": [85.1, 95.9, 101.9, 104.5, 115.5, 153.3], "iao_charge": -0.33, "iao_charge_in_the_clean_stack": -0.06}], "new_bonds_angstrom": {"As93–Hf131": 2.85}, "largest_move_of_a_host_atom_angstrom": {"within 5 Å": 0.36, "beyond": 0.18}, "included_correction_for_periodic_images_eV": 0.04}], "passivated_in_HSE06": [{"charge": "0", "net_spin_moment_mu_B": 0, "atoms": [{"atom": "F218", "bonds_angstrom": {"As93": 1.875, "Hf131": 2.197}, "bond_angles_degrees": [127.5], "iao_charge": -0.47}, {"atom": "As93", "bonds_angstrom": {"F218": 1.875, "Ga88": 2.452, "Ga82": 2.478, "Ga85": 2.53}, "bond_angles_degrees": [89.2, 99.0, 105.3, 111.8, 116.0, 127.2], "iao_charge": 0.38, "iao_charge_in_the_clean_stack": -0.06}], "new_bonds_angstrom": {"As93–F218": 1.88, "Hf131–F218": 2.2}, "largest_move_of_a_host_atom_angstrom": {"within 5 Å": 0.38, "beyond": 0.1}, "localised_orbitals": [{"eV": 1.52, "spin": "both", "filling": 0.0, "share_on_the_near_atoms": 0.67, "largest_shares": {"As93": 0.33, "F218": 0.1}}], "included_correction_for_periodic_images_eV": 0.0}, {"charge": "−1", "net_spin_moment_mu_B": 1, "atoms": [{"atom": "F218", "bonds_angstrom": {"Hf131": 2.027, "Ga85": 2.049}, "bond_angles_degrees": [143.4], "iao_charge": -0.47}, {"atom": "As93", "bonds_angstrom": {"Ga82": 2.388, "Ga88": 2.423, "Ga85": 2.633}, "bond_angles_degrees": [112.3, 115.8, 116.9], "iao_charge": -0.11, "iao_charge_in_the_clean_stack": -0.06}], "new_bonds_angstrom": {"Ga85–F218": 2.05, "Hf131–F218": 2.03}, "largest_move_of_a_host_atom_angstrom": {"within 5 Å": 0.68, "beyond": 0.15}, "hirshfeld_spins": {"As93": 0.57}, "hyperfine_couplings_MHz": [{"atom": "As93", "isotope": "As-75", "isotropic": -13.8, "principal_values": [-214.6, -214.3, 387.6]}, {"atom": "Ga85", "isotope": "Ga-69", "isotropic": -114.4, "principal_values": [-122.7, -118.9, -101.5]}, {"atom": "As77", "isotope": "As-75", "isotropic": 33.1, "principal_values": [3.6, 5.6, 90.1]}, {"atom": "As73", "isotope": "As-75", "isotropic": 45.3, "principal_values": [25.5, 27.1, 83.4]}], "localised_orbitals": [{"eV": 0.56, "spin": "down", "filling": 0.0, "share_on_the_near_atoms": 0.7, "largest_shares": {"As93": 0.48}}], "included_correction_for_periodic_images_eV": 0.05}, {"charge": "−2", "net_spin_moment_mu_B": 0, "atoms": [{"atom": "F218", "bonds_angstrom": {"Hf172": 2.135, "Hf182": 2.15}, "bond_angles_degrees": [90.9], "iao_charge": -0.5}, {"atom": "As93", "bonds_angstrom": {"Ga88": 2.396, "Ga85": 2.425, "Ga82": 2.473, "Hf131": 2.975}, "bond_angles_degrees": [86.7, 97.9, 101.1, 103.5, 117.0, 151.2], "iao_charge": -0.28, "iao_charge_in_the_clean_stack": -0.06}, {"atom": "O137", "bonds_angstrom": {"Hf154": 2.093, "Hf216": 2.11, "Hf191": 2.163}, "bond_angles_degrees": [98.6, 100.5, 134.8], "iao_charge": -0.78, "iao_charge_in_the_clean_stack": -0.81}, {"atom": "Hf172", "bonds_angstrom": {"O102": 1.957, "O122": 2.048, "O171": 2.084, "O135": 2.1, "O121": 2.135, "F218": 2.135}, "iao_charge": 1.56, "iao_charge_in_the_clean_stack": 1.53}, {"atom": "O204", "bonds_angstrom": {"Hf140": 2.058, "Hf113": 2.062, "Hf117": 2.316}, "bond_angles_degrees": [95.3, 97.6, 149.2], "iao_charge": -0.81, "iao_charge_in_the_clean_stack": -0.82}, {"atom": "Hf216", "bonds_angstrom": {"O166": 1.973, "O121": 1.981, "O163": 2.067, "O137": 2.11, "O178": 2.155, "O124": 2.474}, "iao_charge": 1.52, "iao_charge_in_the_clean_stack": 1.54}], "new_bonds_angstrom": {"As93–Hf131": 2.97, "Hf117–O204": 2.32, "O137–Hf216": 2.11, "Hf172–F218": 2.14, "Hf182–F218": 2.15}, "broken_bonds_angstrom": {"O137–Hf172": 2.89, "O204–Hf216": 3.24}, "largest_move_of_a_host_atom_angstrom": {"within 5 Å": 0.46, "beyond": 0.65}, "included_correction_for_periodic_images_eV": 0.11, "near_atoms_angstrom": {"As93": [0.2, 0.09, -0.18], "Ga88": [1.33, -2.02, -0.19], "Ga82": [-1.25, -0.03, -2.19], "Ga85": [1.53, 2.05, -0.68], "F218": [-2.33, -0.71, 1.09], "Hf131": [0.56, 0.08, 2.77], "O98": [1.62, -1.68, 1.74], "O173": [-0.92, 1.51, 2.55], "O171": [-1.14, -0.95, 3.2], "O100": [-2.9, 1.96, 1.14], "As92": [-0.12, 3.87, -0.39], "O97": [2.7, 2.77, 0.53], "Hf182": [-2.94, 0.56, 2.7], "Hf172": [-2.37, -2.42, 2.37], "Hf179": [-1.56, 3.32, 1.92], "As73": [2.9, -2.13, -2.17], "O119": [2.58, 0.16, 3.38], "As68": [0.11, -0.12, -4.29], "As77": [3.07, 1.84, -2.5], "O102": [-3.6, -2.97, 0.96], "O122": [-0.84, -3.65, 2.98], "O135": [-4.03, -1.21, 2.81], "O121": [-2.6, -2.56, 4.49], "Hf154": [-5.44, -2.53, 1.99], "O137": [-4.64, -3.93, 3.32], "O166": [-2.32, -5.06, 5.09], "Hf216": [-3.87, -3.85, 5.28], "Hf191": [4.96, -5.16, 3.71], "Hf117": [-0.32, -1.49, 8.11], "O163": [-4.36, -2.41, 6.67], "O178": [5.32, -3.9, 5.44], "O204": [-1.92, -3.12, 7.77], "Hf140": [-0.62, -4.71, 7.95], "Hf113": [-3.55, -2.07, 8.49], "O124": [-4.66, -5.46, 6.99]}}], "higher_forms_with_the_passivant": {"charge 0": {"r²SCAN": [{"eV_higher": 0.47, "net_spin_moment_mu_B": 0, "new_bonds_angstrom": {"Ga82–F218": 2.09, "As93–Hf131": 2.78, "As93–F218": 1.89}, "broken_bonds_angstrom": {"Ga82–As93": 3.66, "O98–Hf131": 3.39}}]}, "charge −2": {"r²SCAN": [{"eV_higher": 0.24, "net_spin_moment_mu_B": 0, "new_bonds_angstrom": {"As93–Hf131": 2.93, "Hf117–O204": 2.31, "O137–Hf216": 2.1, "Hf172–F218": 1.94}, "broken_bonds_angstrom": {"O137–Hf172": 2.88, "O204–Hf216": 3.24}}]}}, "charges_tried_and_not_held_with_the_passivant": {"r²SCAN": {"−1": "a hole lay in the stack's own filled states, wholly or in part"}}, "run_times": ["r²SCAN relaxation in our DFT code, 3 runs (216 to 217 atoms): 143 to 202 s each on 16 vCPUs (AMD EPYC).", "search of the defect's forms with the learned potential PET-MAD, 5 runs (216 to 218 atoms): 133 to 275 s each on 16 vCPUs (AMD EPYC, Intel Xeon).", "r²SCAN single point with a search for lower states in our DFT code, 2 runs (216 to 217 atoms): 193 to 282 s each on 32 vCPUs (AMD EPYC, Intel Xeon).", "r²SCAN rough single points on the proposed forms in our DFT code, 7 runs (216 to 218 atoms): 114 to 395 s each on 16 vCPUs (AMD EPYC, AMD EPYC 9755, Intel Xeon).", "r²SCAN relaxation in our DFT code (216 atoms): 271 s on 32 vCPUs (AMD EPYC).", "HSE06 relaxation in our DFT code (217 atoms): 416 s on 32 vCPUs (AMD EPYC).", "HSE06 single point with a search for lower states in our DFT code, 7 runs (217 to 218 atoms): 68 to 83 s each on one H100.", "HSE06 relaxation in our DFT code (216 atoms): 23 s on one H200.", "HSE06 relaxation in our DFT code, 8 runs (216 to 218 atoms): 22 to 113 s each on one H100.", "HSE06 single point with a search for lower states in our DFT code (216 atoms): 69 s on one H200.", "HISS single point with a search for lower states in our DFT code, 4 runs (216 to 217 atoms): 91 to 97 s each on one H100.", "HISS single point with a search for lower states in our DFT code (217 atoms): 97 s on one H200.", "TASK single point with a search for lower states in our DFT code (216 atoms): 201 s on 32 vCPUs (AMD EPYC).", "TASK single point with a search for lower states in our DFT code (217 atoms): 24 s on one H200.", "r²SCAN relaxation in our DFT code, 34 runs (217 to 218 atoms): 14 to 55 s each on one H100.", "relaxations with a learned potential, and not DFT, 9 runs (217 to 218 atoms): 5 to 16 s each on one shared H100.", "r²SCAN single point with a search for lower states in our DFT code, 5 runs (217 to 218 atoms): 19 to 29 s each on one H100.", "TASK single point with a search for lower states in our DFT code, 3 runs (217 atoms): 22 to 27 s each on one H100."]}